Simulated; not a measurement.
{"formula": "NH4CsI2", "space_group": "I4_1/amd", "property": "spin–orbit splittings at the band edges", "method": {"name": "r²SCAN with spin–orbit coupling", "program": "dft", "known_error": "In our tests on 11 semiconductors with no atom heavier than tellurium, r²SCAN's split-off energies were typically 5% under the measured ones (in Carrier and Wei, arXiv:cond-mat/0403409), while its gaps are usually too narrow, and its spin splittings have had only one test against measurement (Sakano et al., arXiv:1205.3005)."}, "notes": ["The bands, and so the gap, were made self-consistent with spin–orbit coupling, with no atom moved.", "The crystal has an inversion, which with time reversal keeps every level twofold, so no band's spins are split.", "The remaining notes are on the crystal's structure and ground state.", "The gap in r²SCAN+rVV10 is typically 20 to 30% too narrow, by our tests.", "With spin–orbit coupling a gap in r²SCAN+rVV10 is usually too narrow, so it needn't be nearer the real one than the gap without."], "caution": "Some of these results are doubtful; see the notes after them.", "structure": {"origin_choice": 2, "cell": {"a": 7.444, "c": 14.919}, "sites": [["Cs", "4a", 0, 0.75, 0.125], ["N", "4b", 0, 0.25, 0.375], ["H", "16h", 0, 0.1372, 0.4144], ["I", "8e", 0, 0.25, 0.1364]], "relaxed_in": "r²SCAN+rVV10", "starting_structure": "a calculated one from the Alexandria database"}, "values": {"r²SCAN_gap_without_the_coupling_eV": 4.27, "r²SCAN_gap_with_the_coupling_eV": 3.96, "valence_top_at": "Γ", "conduction_bottom_at": "Γ", "valence_spin_splitting_meV": 0, "valence_spin_splitting_coefficient_α_eV_Å": 0, "conduction_spin_splitting_meV": 0, "conduction_spin_splitting_coefficient_α_eV_Å": 0}, "ground_state": {"method": "r²SCAN+rVV10", "program": "dft", "energy_above_hull_meV_per_atom": 36, "magnetic_order": "none"}, "notes_on_the_results": {"notes": ["Without the coupling, the valence edge at Γ has three levels within 7.4 meV. With it, the second pair of levels there lies 7.4 meV lower than the first, and the third 122 meV lower. The closest fit to one threefold level has a split-off energy of 118 meV. That doesn't count as a value, since without the coupling another level lies only 51 meV beyond them, and may be among those pairs.", "Without the coupling, the conduction edge isn't a threefold level that lies clear of the other bands, so it gets no split-off energy."]}, "run_times": {"this_property": ["r²SCAN single point, 2 runs (16 atoms): 5 s (3×3×3 k-mesh) and 10 s (5×5×5 k-mesh) on 4 vCPUs (AMD EPYC).", "r²SCAN single point with band energies (16 atoms, 3×3×3 k-mesh, bands at 40 k-points): 7 s on 16 vCPUs (Intel Xeon).", "r²SCAN single point with band energies (16 atoms, 3×3×3 k-mesh, bands at 7 k-points): 6 s on 4 vCPUs (AMD EPYC).", "r²SCAN+SOC single point with band energies (16 atoms, 3×3×3 k-mesh, with a search for the band edges over many further k-points): 15 s on 16 vCPUs (Intel Xeon).", "Together these used 7.3 vCPU-minutes."]}}